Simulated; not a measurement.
{"formula": "K2Pd3US6", "space_group": "Fmmm", "property": "electronic permittivity and Born charges", "method": {"name": "HSE06 perturbation theory, with the ions held, on the structure from r²SCAN, in its magnetic order", "program": "dft", "known_error": "In our tests of HSE06 on 15 magnetic insulators, beside four in which it gave no value or didn't finish, the electronic permittivity was typically 6% from the measured one, and no crystal's mean error was much over 10%, except in two compounds of Eu, whose values were 20 and 51% too high."}, "notes": ["The structure's stability wasn't tested in HSE06.", "The remaining notes are on the crystal's structure and ground state.", "A partly filled 5f shell has several states in r²SCAN, and a calculation can end in one that is up to 0.1 eV per atom above the lowest, with another gap and another ranking of the magnetic orders.", "The ground state's moments on uranium are the spins alone, without the orbital moments that spin–orbit coupling brings. The real moments on uranium, and their order, may be quite different, or they may vanish.", "r²SCAN puts the filled 5f levels of uranium too high and the empty ones too low, so the real gap may be much wider than r²SCAN's.", "r²SCAN can choose the wrong magnetic order, or give one to a crystal that really has none."], "caution": "Some of these results are doubtful; see the notes after them.", "structure": {"cell": {"a": 9.78, "b": 14.157, "c": 16.828}, "sites": [["K", "8f", 0.25, 0.25, 0.25], ["K", "8h", 0, 0.206, 0], ["Pd", "8g", 0.3242, 0, 0], ["Pd", "16n", 0.1611, 0, 0.1578], ["U", "8i", 0, 0, 0.3318], ["S", "16m", 0, 0.114, 0.1996], ["S", "32p", 0.1919, 0.1143, 0.3989]], "relaxed_in": "r²SCAN", "starting_structure": "a measured one from the Crystallography Open Database"}, "values": {"electronic_permittivity": null, "refractive_index": null, "principal_refractive_indices": null, "birefringence": null, "reflectance_below_the_gap": null, "electronic_polarisability_Å3_per_formula_unit": null, "electronic_permittivity_tensor": null, "born_charges_e": null}, "ground_state": {"method": "r²SCAN", "program": "dft", "energy_above_hull_meV_per_atom": 0, "magnetic_order": "ferromagnetic", "kind_of_order_is_decided_in_this_method": false}, "notes_on_the_results": {"notes": ["The numbers that follow are only as calculated, and are too unsure to count as results. The response to a field didn't converge with the k-points of our usual mesh, and a run on a finer one gave no result.", "Electronic permittivity ε∞, with the ions held: 6.80 along a, 4.05 along b and 6.67 along c, with a mean of 5.84. Well below the gap and above the vibrations, the mean gives a refractive index of 2.416, and the birefringence is 0.596.", "Born charges in e, as means over directions, with their range over an element's sites: K +1.51, Pd +0.24 to +0.25, U +4.47, S −1.41 to −1.35.", "Where the gap without exact exchange is narrow or closed, as it is here, HSE06's electronic permittivity can be far off.", "Spin–orbit coupling closes the gap in r²SCAN, so these values, which leave it out, may be far off.", "The remaining notes are on the crystal's structure and ground state.", "The magnetic order is undecided, since the lowest states are too close to rank with confidence."]}, "run_times": {"this_property": ["HSE06 single point (24 atoms, 16 k-points, spin-polarised): 10 min on 16 vCPUs (AMD EPYC).", "HSE06 DFPT permittivity and Born charges with their ground state (24 atoms, 16 k-points, spin-polarised): 2.5 h on 32 vCPUs (Intel Xeon).", "PBEsol+U single point, 4 runs (24 atoms, spin-polarised): from 54 s (16 k-points, light settings) to 1.7 min (3×3×3 k-mesh) on 4 vCPUs (Intel Xeon), summing to 5.2 min.", "PBEsol+U single point (24 atoms, 72 k-points, spin-polarised): 45 s on 16 vCPUs (Intel Xeon).", "PBEsol+U search for the lowest filling of the orbitals, 2 runs (24 atoms, 4 k-points, spin-polarised, light settings): 40 s to 3.0 min each on 4 vCPUs (Intel Xeon).", "PBEsol+U single point with band energies, 3 runs (24 atoms, 72 k-points, spin-polarised): from 28 s (bands at 53 k-points) to 61 s (bands at 29 k-points) on 16 vCPUs, summing to 2.5 min.", "HSE06 DFPT permittivity and Born charges with their ground state, unfinished (24 atoms, 4×4×4 k-mesh, spin-polarised): 10 h on 32 vCPUs (Intel Xeon).", "Together these used 405 vCPU-hours."]}}